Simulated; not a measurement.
{"property": "how strain changes a point defect's energies", "host": "bcc Ta", "formula": "Ta", "defect": "Ni on a site of Ta", "symbol": "Ni_Ta", "method": "Plane-wave PAW DFT, in a supercell of 128 sites with 6×6×6 k-points, Methfessel–Paxton smearing of 0.2 eV and the defect's own symmetry, at 0 K and without vibrations, dispersion or spin–orbit coupling. It started on that site and was rattled and relaxed, and no other site was searched. PBEsol relaxed the atoms to 0.005 eV/Å without strain, and to 0.01 at each strain of the series. r²SCAN and RPBE each moved the atoms again, without strain. Each method has its own lattice and elastic constants, and its cutoff's middle is 390 eV in PBEsol, 570 eV in r²SCAN and 390 eV in RPBE. Each relaxed cell was searched for lower electronic states of that symmetry. A strained one starts from the unstrained structure and magnetic order, so another form may come lower under strain. Dipoles come from the stress less the perfect supercell's, averaged over the defect's own symmetry.", "known_error": "On about 4×4×4 k-points the main method (PBEsol, or RPBE in Fe, Co and Ni) missed 63 measured volumes of solutes and vacancies in elemental metals by just over 25% of their mean size on average, with every clear sign right, which narrowly fails a mark that was set beforehand. It was worst in iron and for both vacancies that were checked, whose contractions came out about twice the measured ones. No compound was checked. The series' departures from straight lines depend on the k-mesh, and are unsure.", "definitions": "Strain and stress are positive in tension. The conventional cell's a lies along x and its b in the plane of x and y, and tensors are listed as xx, yy, zz, yz, xz and xy. The elastic dipole is minus the formation energy's slope in the strain, with the atoms' chemical potentials fixed. The relaxation volume is that energy's slope in the pressure, where 1 Å³ is 6.24 meV/GPa. It's the crystal's change of volume at a fixed number of sites. An atom's listed neighbours are only its nearest, and may leave out bonds that are over about a tenth longer. Under biaxial strain the crystal is a film on the named plane with a free face, and under uniaxial stress a bar along the named direction with free sides, both by linear elasticity.", "notes": [], "host_crystal": {"space_group": "Im-3m", "a_b_c_Å": {"PBEsol": [3.281, 3.281, 3.281], "r²SCAN": [3.304, 3.304, 3.304], "RPBE": [3.339, 3.339, 3.339]}, "volume_per_atom_Å3": {"PBEsol": 17.65, "r²SCAN": 18.04, "RPBE": 18.61}, "bulk_modulus_GPa": {"PBEsol": 206, "r²SCAN": 201, "RPBE": 186}, "elastic_constants_in_PBEsol_GPa": {"C11": 286, "C12": 166, "C44": 77}}, "structure_in_PBEsol": {"point_group_within_0.04_Å": "m-3m", "in_words": "One Ni has 8 Ta at 2.79 Å, and lies on a site of Ta, which in the perfect crystal has 8 neighbours at a mean 2.84 Å.", "nearest_atoms_Å": ["Ni 0.00 0.00 0.00", "Ta 1.61 1.61 -1.61", "Ta -1.61 -1.61 1.61", "Ta -1.61 -1.61 -1.61", "Ta -1.61 1.61 -1.61", "Ta 1.61 1.61 1.61", "Ta 1.61 -1.61 -1.61", "Ta 1.61 -1.61 1.61", "Ta -1.61 1.61 1.61"]}, "Bader_charges_and_volumes_in_PBEsol": "Ni -0.83 e and 15.6 Å³", "elastic_dipole_eV": {"PBEsol": [-8.9, -8.9, -8.9, 0.0, 0.0, 0.0], "r²SCAN": [-9.3, -9.3, -9.3, 0.0, 0.0, 0.0], "RPBE": [-8.1, -8.1, -8.1, 0.0, 0.0, 0.0]}, "relaxation_volume_Å3": {"PBEsol": -6.9, "r²SCAN": -7.4, "RPBE": -7.0}, "slopes_of_the_formation_energy": {"meV_per_%_of_biaxial_strain": {"(1 1 0)": {"PBEsol": 86, "r²SCAN": 90, "RPBE": 81}}, "meV_per_%_of_strain_under_uniaxial_stress": {"[1 0 0]": {"PBEsol": 24, "r²SCAN": 23, "RPBE": 20}}}, "agreement_of_the_methods": "Each of the defect's volumes and slopes has 3 methods. Of the 3 that aren't close to zero, they agree on every sign, and their range is a median 10% of the largest size.", "series_in_PBEsol": {"hydrostatic_pressure": {"volume_change_%": [-1.5, 0.0, 1.5], "pressure_GPa": [3.18, 0.0, -3.0], "defect": {"change_in_formation_energy_meV": [-137, 0, 130], "mean_distance_from_Ni_to_its_8_nearest_Ta_Å": [2.777, 2.792, 2.808]}}, "biaxial_strain_on_(1 1 0)": {"strain_%": [-2.0, -1.0, 0.0, 1.0, 2.0], "stress_GPa": [-6.45, -3.11, 0.0, 2.81, 5.25], "volume_change_per_unit_strain": 0.96, "defect": {"change_in_formation_energy_meV": [-206, -94, 0, 76, 134], "mean_distance_from_Ni_to_its_8_nearest_Ta_Å": [2.77, 2.782, 2.792, 2.802, 2.81]}}, "uniaxial_stress_along_[1 0 0]": {"strain_%": [-1.0, 0.0, 1.0], "stress_GPa": [-1.66, 0.0, 1.61], "volume_change_per_unit_strain": 0.26, "defect": {"change_in_formation_energy_meV": [-26, 0, 21], "mean_distance_from_Ni_to_its_8_nearest_Ta_Å": [2.789, 2.792, 2.795]}}}, "run_times": ["PBEsol relaxation, in the DFT code (128 atoms): 227 s on 32 vCPUs (Intel Xeon).", "PBEsol relaxation and search for lower states of the perfect supercell, in the DFT code (128 atoms): 123 s on 32 vCPUs (AMD EPYC).", "PBEsol relaxation and search for lower states, in the DFT code (128 atoms): 814 s on 32 vCPUs (Intel Xeon).", "PBEsol relaxations and searches for lower states under strain of the perfect supercell, in the DFT code, 3 runs (128 atoms): 315 to 1,614 s each on 32 vCPUs (AMD EPYC).", "PBEsol relaxations and searches for lower states under strain, in the DFT code, 3 runs (128 atoms): 1,089 to 3,196 s each on 32 vCPUs (AMD EPYC, Intel Xeon).", "r²SCAN relaxation and search for lower states of the perfect supercell, in the DFT code (128 atoms): 367 s on 32 vCPUs (AMD EPYC).", "r²SCAN relaxation and search for lower states, in the DFT code (128 atoms): 2,997 s on 32 vCPUs (Intel Xeon).", "RPBE relaxation and search for lower states of the perfect supercell, in the DFT code (128 atoms): 116 s on 32 vCPUs (AMD EPYC).", "RPBE relaxation and search for lower states, in the DFT code (128 atoms): 522 s on 32 vCPUs (AMD EPYC)."]}